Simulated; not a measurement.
{"formula": "Sc6AsS5", "space_group": "C2/m", "property": "orbital make-up of the electronic states", "method": {"name": "r²SCAN, with Löwdin's projections of the states", "program": "our DFT code", "known_error": "In our tests on 61 crystals, our DFT code and VASP agreed within 0.05 eV on a centre and 1 point on a share nine times in ten, but another choice of orbitals often changes a share by 10 to 60% of itself, and typically moves a centre by 0.1 eV, or by 0.3 for an early metal's d and 0.7 for a metal's p."}, "notes": ["Our DFT code projects the states on free atoms' orbitals, made orthogonal by Löwdin's method, and our own script averages over energy, so counts and shares are approximate.", "A shell's centre is the mean energy of the middle 80% of its filled states, over all its element's atoms, and its marks are the means around their 10% and 90% points. Its count includes its share of the bonds, so a formally empty shell has one too.", "Energies are from the Fermi level, and states are counted down to −17 eV. A shell may have gaps between its marks, so its centre is a mean and needn't be a level. Weight in a distant band can pull a mark far out, and the centre too.", "Densities of states are of both spins, and are converged to about 5%, except beside narrow peaks and in dips. Those at the Fermi level are averaged over about 0.1 eV, so beside a steep edge they take in its tail.", "The rest of the states lies in shells that aren't named, such as most elements' outer s, or in no orbital, as between the atoms. Most metals' empty p shells aren't projected on, so their neighbours' counts and shares take in part of that weight.", "The d shell of Sc is wide enough to take in part of the neighbours' states, so its weight in the filled states and at the Fermi level can be too high."], "values": {"filled_shells": {"Sc 3d": {"electrons_per_atom": 1.9, "centre_eV": -3.6, "lower_mark_eV": null, "upper_mark_eV": -0.3}, "As 4s": {"electrons_per_atom": 1.5, "centre_eV": -11.92, "lower_mark_eV": -12.0, "upper_mark_eV": -11.0}, "As 4p": {"electrons_per_atom": 4.1, "centre_eV": -3.58, "lower_mark_eV": -5.9, "upper_mark_eV": -3.0}, "S 3p": {"electrons_per_atom": 4.8, "centre_eV": -5.61, "lower_mark_eV": -6.9, "upper_mark_eV": -4.4}}, "states_at_the_fermi_level_per_eV_per_atom": 0.5, "mean_states_per_eV_per_atom_in_ranges_from_the_fermi_level": {"−1.5 to 0 eV": 0.26, "−0.3 to 0 eV": 0.43, "0 to 0.3 eV": 0.52, "0 to 1.5 eV": 0.93}, "shares_at_the_fermi_level_percent": {"Sc 3d": 86, "S 3p": 5, "As 4p": 2, "the rest": 7}, "states_at_the_fermi_level_per_eV_per_atom_of_its_element": {"Sc 3d": 0.86, "As 4s": 0.004, "As 4p": 0.099, "S 3p": 0.063}}, "structure": {"cell": {"a": 6.437, "b": 11.146, "c": 6.441, "beta": 109.44}, "sites": [["Sc", "4i", 0.2518, 0, 0.7469], ["Sc", "8j", 0.2474, 0.3325, 0.747], ["As", "2a", 0, 0, 0], ["S", "2d", 0, 0.5, 0.5], ["S", "4g", 0, 0.333, 0], ["S", "4h", 0, 0.1662, 0.5]], "relaxed_in": "r²SCAN", "starting_structure": "a calculated one from the Alexandria database"}, "ground_state": {"method": "r²SCAN", "program": "our DFT code", "energy_above_hull_meV_per_atom": 12, "magnetic_order": "none"}, "notes_on_the_results": {"notes": ["Part of Sc 3d lies far down, among the s bands, which pull its lower mark down to −9.7 eV, so that isn't given as a value.", "Within 1.5 eV of the Fermi level the density of states, per eV and atom and averaged over about 0.1 eV, is highest (1.60) at the upper end of that range. Within 1.5 eV of the Fermi level it is lowest (0.098) at the lower end of that range."]}, "run_times": {"this_property": ["Our DFT code, r²SCAN single point with density of states (12 atoms, 294 k-points, 1,859-point k-mesh for the density of states): 49 s on 16 vCPUs (AMD EPYC)."]}}